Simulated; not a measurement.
{"formula": "RbSnSe2S", "space_group": "P-1", "property": "spin–orbit splittings at the band edges", "method": {"name": "r²SCAN with spin–orbit coupling", "program": "dft", "known_error": "In our tests on 11 semiconductors with no atom heavier than tellurium, r²SCAN's split-off energies were typically 5% under the measured ones (in Carrier and Wei, arXiv:cond-mat/0403409), while its gaps are usually too narrow, and its spin splittings have had only one test against measurement (Sakano et al., arXiv:1205.3005)."}, "notes": ["The bands, and so the gap, were made self-consistent with spin–orbit coupling, with no atom moved.", "The crystal has an inversion, which with time reversal keeps every level twofold, so no band's spins are split.", "Coordinates of k are in the reciprocal axes of the conventional cell.", "The remaining notes are on the crystal's structure and ground state.", "The gap in r²SCAN+rVV10 is typically 20 to 30% too narrow, by our tests."], "values": {"r²SCAN_gap_without_the_coupling_eV": 1.22, "r²SCAN_gap_with_the_coupling_eV": 1.22, "valence_top_at": "zone-boundary point k = (0.5, −0.5, 0)", "conduction_bottom_at": "zone-boundary point k = (0, 0.5, 0)", "valence_spin_splitting_meV": 0, "valence_spin_splitting_coefficient_α_eV_Å": 0, "conduction_spin_splitting_meV": 0, "conduction_spin_splitting_coefficient_α_eV_Å": 0}, "structure": {"cell": {"a": 6.879, "b": 6.612, "c": 8.004, "alpha": 93.5, "beta": 115.84, "gamma": 109.03}, "sites": [["Rb", "2i", 0.2483, 0.1803, 0.3806], ["Sn", "2i", 0.2216, 0.5214, 0.93], ["Se", "2i", 0.1874, 0.6366, 0.6155], ["Se", "2i", 0.3236, 0.1854, 0.9421], ["S", "2i", 0.2264, 0.6768, 0.2157]], "relaxed_in": "r²SCAN+rVV10", "starting_structure": "a calculated one from the Open Quantum Materials Database"}, "ground_state": {"method": "r²SCAN+rVV10", "program": "dft", "energy_above_hull_meV_per_atom": 2, "magnetic_order": "none"}, "notes_on_the_results": {"notes": ["Without the coupling, neither edge is a threefold level that lies clear of the other bands, so no split-off energy is given."]}, "run_times": {"this_property": ["r²SCAN single point (10 atoms, 36 k-points): 7 s on 4 vCPUs (AMD EPYC).", "r²SCAN single point (10 atoms, 144 k-points): 12 s on 16 vCPUs (Intel Xeon).", "r²SCAN single point with band energies, 2 runs (10 atoms, 36 k-points): 8 s (bands at 60 k-points) and 10 s (bands at 156 k-points) on 16 vCPUs (AMD EPYC).", "r²SCAN single point with band energies (10 atoms, 36 k-points, bands at 45 k-points): 12 s on 4 vCPUs (AMD EPYC).", "r²SCAN+SOC single point with band energies (10 atoms, 36 k-points, with a search for the band edges over many further k-points): 10 s on 16 vCPUs (AMD EPYC).", "Together these used 12 vCPU-minutes."]}}